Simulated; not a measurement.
{"formula": "Sc4AgGa3", "space_group": "P4/mmm", "property": "relaxed structure and formation energy", "method": {"name": "r²SCAN", "program": "dft", "known_error": "On alloys and other crystals with few anions or none in our tests, it missed measured formation enthalpies by 0.05 eV per atom and volumes by 1.5% on average. Its competing phases and elements may have used any of our builds. Put on one zero, their energies agreed within 0.13 meV per atom in nine of ten, but about one magnetic run in fifty ended in another state."}, "notes": ["A learned potential took the relaxation's first steps, and DFT finished it. No distortion of lower symmetry was looked for, except any that an order of spins or orbitals brings, so the crystal may be unstable against one.", "The hull is built from a list of measured and predicted phases of these elements, in the same method. Most of those were relaxed by a learned potential and then loosely by DFT, which in a few left the potential's cell as it was.", "In our tests the cohesive energies of 22 transition metals missed by 0.4 eV per atom on average, and a compound carries its elements' errors in proportion.", "The states at the Fermi level are averaged over about 0.1 eV.", "A label such as Ga1 counts that element's sites, in the structure's order.", "The formation energy is relative to hcp Sc (ferromagnetic in r²SCAN, unlike the real metal; the moments lower that metal by about 40 meV per Sc atom), fcc Ag and α-Ga.", "Our list of phases has no other structure of this formula, so none was compared."], "structure": {"cell": {"a": 4.735, "c": 6.786}, "sites": [["Sc", "4i", 0, 0.5, 0.2532], ["Ag", "1a", 0, 0, 0], ["Ga", "1b", 0, 0, 0.5], ["Ga", "1c", 0.5, 0.5, 0], ["Ga", "1d", 0.5, 0.5, 0.5]], "relaxed_in": "r²SCAN", "before_relaxation": {"source": "a calculated one from the Alexandria database", "space_group": "P4/mmm", "cell": {"a": 4.773, "c": 6.781}, "sites": [["Sc", "4i", 0, 0.5, 0.2534], ["Ag", "1a", 0, 0, 0], ["Ga", "1b", 0, 0, 0.5], ["Ga", "1c", 0.5, 0.5, 0], ["Ga", "1d", 0.5, 0.5, 0.5]]}}, "values": {"formation_energy_eV_per_atom": -0.569, "energy_above_hull_meV_per_atom": 28, "cohesive_energy_eV_per_atom": 4.01, "band_gap_eV": 0.0, "states_at_fermi_level_per_eV_per_atom": 0.58, "unenhanced_sommerfeld_coefficient_mJ_per_K2_per_mol_of_atoms": 1.38, "density_g_per_cm3": 5.42, "volume_Å3_per_atom": 19.02, "magnetic_order": "none", "dimensions_of_bonding": 3, "is_polar": false, "nearest_neighbours_Å": {"Sc–Ga": 2.9, "Sc–Ag": 2.93}, "neighbours": {"Sc": "6 Ga (4 at 2.90 and 2 at 2.93 Å), 2 Ag at 2.93 Å and 6 Sc (5 at 3.35 and 1 at 3.44 Å)", "Ag": "8 Sc at 2.93 Å and 6 Ga (4 at 3.35 and 2 at 3.39 Å)", "Ga1": "8 Sc at 2.90 Å, 4 Ga at 3.35 Å and 2 Ag at 3.39 Å", "Ga2": "8 Sc at 2.93 Å and 4 Ag at 3.35 Å", "Ga3": "8 Sc at 2.90 Å [cube]"}, "lowest_mixture_of_other_formulas": [{"formula": "ScGa", "space_group": "Cmcm", "share_of_atoms": 0.5, "formation_energy_eV_per_atom": -0.683, "structure_is_from": "the Materials Project"}, {"formula": "Sc3Ga2", "space_group": "I4/mcm", "share_of_atoms": 0.312, "formation_energy_eV_per_atom": -0.643, "structure_is_from": "the Materials Project"}, {"formula": "ScAg2", "space_group": "I4/mmm", "share_of_atoms": 0.188, "formation_energy_eV_per_atom": -0.292, "structure_is_from": "the Materials Project"}], "energy_above_that_mixture_meV_per_atom": 28}, "notes_on_the_results": {"notes": ["The relaxed crystal is itself among the listed phases, one from Alexandria.", "No lower state came from starting with parallel or opposed spins."]}, "run_times": {"relaxation_and_ground_state": ["The learned potential PET-MAD, first guess at the structure, which DFT may not use (8 atoms): 16 s on 4 vCPUs (AMD EPYC).", "r²SCAN single point, 12 runs: from 8 s (8 atoms, 216 k-points, light settings) to 37 s (16 atoms, 128 k-points, spin-polarised, light settings) on 4 vCPUs (AMD EPYC), summing to 3.3 min.", "r²SCAN relaxation (8 atoms, 256 k-points, 4 steps): 12 s on 4 vCPUs (AMD EPYC).", "r²SCAN single point with band energies (8 atoms, 294 k-points, bands at 157 k-points): 14 s on 4 vCPUs (AMD EPYC).", "Together these used 16 vCPU-minutes."]}}